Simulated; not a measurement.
{"formula": "AgV(SO4)2", "space_group": "C2/m", "property": "phonon spectrum", "method": {"name": "harmonic phonons by finite displacements in r²SCAN+U", "program": "The DFT code for the forces and phonopy 4.13 for the interpolation, with our own scripts for the force constants and sums", "known_error": "In our tests of r²SCAN on magnetic insulators, mostly with a U, the highest optical frequency at Γ, without any longitudinal shift, was typically 1% from the measured one and at worst 35% (17 crystals), and the entropy, which lacks the spins' part, up to 22% too low (4)."}, "notes": ["The force constants are from frozen waves at 6 distinct wavevectors, on a superlattice that is at least 9 Å across.", "The LO–TO splitting is from Born charges and ε∞ found by perturbation theory with PBEsol+U, on the crystal as relaxed in PBEsol+U, with a U of 2.4 eV on V, so the longitudinal modes and the highest frequency are less sure than the rest.", "The optical frequencies at Γ are without the shift of the longitudinal modes.", "The sums over the modes are given whether or not the crystal survives to each temperature, and leave out anharmonicity, thermal expansion and the spins' part.", "An instability between the calculated wavevectors could be missed, as could a weak one to a uniform strain.", "The Debye temperature is that of a Debye spectrum with the same mean frequency, and can lie far from the usual one, which rests on the sound waves.", "The dispersion's lines are in the reciprocal axes of the conventional cell, and run from Γ up to the wave that doubles the primitive cell. A point with * is interpolated, which is least sure for the lowest branches, and can make a real mode imaginary. At ζ = 0 the longitudinal modes have their shift for that direction. On a superlattice under 10 Å across, a low mode with * can be off by half or more, as one was in our test of HfVGe. Here the interpolation may well make the lowest modes too soft.", "Wavevectors q are in the reciprocal axes of the conventional cell.", "The remaining notes are on the crystal's structure and ground state.", "In our tests on oxides, the gap in r²SCAN with a U missed measured ones by 0.5 eV on average, and was about as often too wide as too narrow.", "r²SCAN+U can choose the wrong magnetic order, or give one to a crystal that really has none."], "caution": "Some of these results are doubtful; see the notes after them.", "structure": {"cell": {"a": 8.147, "b": 5.187, "c": 7.293, "beta": 88.98}, "sites": [["Ag", "2a", 0, 0, 0], ["V", "2c", 0, 0, 0.5], ["S", "4i", 0.3545, 0, 0.7153], ["O", "4i", 0.239, 0, 0.5628], ["O", "4i", 0.2786, 0, 0.8957], ["O", "8j", 0.0362, 0.2677, 0.3047]], "relaxed_in": "r²SCAN+U (U = 1 eV on V)", "starting_structure": "a calculated one from the Materials Project"}, "values": {"has_imaginary_modes": false, "highest_frequency_cm-1": 1279, "optical_frequencies_at_gamma_cm-1": [37, 71, 83, 104, 117, 133, 167, 175, 194, 198, 213, 282, 297, 317, 416, 442, 450, 470, 477, 576, 579, 588, 603, 671, 673, 876, 954, 977, 988, 1078, 1086, 1211, 1275], "highest_longitudinal_frequency_at_gamma_cm-1": 1277, "frequencies_at_zone_boundary_cm-1": {"q = (0, 0, 1/2)": [21, 31, 53, 63, 68, 77, 100, 129, 129, 143, 184, 186, 203, 214, 288, 305, 316, 436, 446, 449, 470, 476, 576, 581, 588, 602, 671, 691, 877, 952, 983, 987, 1077, 1091, 1277, 1279], "q = (1, 0, 1/2)": [21, 62, 69, 79, 96, 96, 134, 136, 145, 164, 192, 218, 232, 258, 265, 286, 286, 359, 430, 430, 458, 496, 582, 585, 596, 602, 664, 697, 877, 960, 990, 1002, 1116, 1187, 1224, 1247], "q = (1, 0, 0)": [32, 33, 50, 80, 100, 118, 130, 140, 149, 166, 188, 216, 220, 261, 262, 288, 289, 366, 427, 434, 454, 498, 581, 587, 594, 602, 668, 694, 876, 962, 995, 1000, 1114, 1193, 1220, 1249], "q = (1/2, 1/2, 0)": [40, 49, 70, 92, 106, 123, 135, 142, 171, 186, 217, 225, 226, 248, 263, 288, 303, 381, 430, 439, 492, 493, 570, 592, 597, 609, 660, 679, 954, 972, 982, 1034, 1089, 1169, 1232, 1235], "q = (1/2, 1/2, 1/2)": [42, 60, 62, 83, 106, 126, 140, 143, 180, 182, 208, 223, 228, 247, 268, 285, 305, 376, 432, 438, 491, 496, 569, 588, 599, 610, 665, 676, 955, 970, 993, 1028, 1088, 1147, 1239, 1240]}, "dispersion_cm-1": {"(ζ, 0, 0)": {"ζ = 0": [0, 0, 0, 37, 71, 85, 104, 117, 133, 167, 175, 194, 202, 213, 282, 317, 342, 427, 442, 453, 469, 477, 576, 588, 589, 603, 671, 673, 876, 954, 988, 998, 1078, 1179, 1228, 1275], "ζ = 1/2*": [21, 31, 52, 73, 74, 93, 110, 121, 146, 171, 184, 191, 206, 232, 275, 288, 355, 374, 441, 447, 454, 491, 578, 583, 593, 604, 671, 686, 875, 959, 992, 1001, 1092, 1187, 1224, 1262], "ζ = 1": [32, 33, 50, 80, 100, 118, 130, 140, 149, 166, 188, 216, 220, 261, 262, 288, 289, 366, 427, 434, 454, 498, 581, 587, 594, 602, 668, 694, 876, 962, 995, 1000, 1114, 1193, 1220, 1249]}, "(0, ζ, 0)": {"ζ = 0": [0, 0, 0, 44, 71, 83, 104, 117, 133, 167, 175, 196, 198, 213, 297, 317, 373, 416, 442, 450, 469, 491, 576, 579, 588, 603, 671, 673, 876, 977, 988, 1078, 1086, 1122, 1211, 1275], "ζ = 1/2*": [41, 51, 78, 93, 100, 127, 154, 159, 171, 182, 195, 216, 220, 244, 269, 296, 334, 356, 434, 437, 489, 493, 573, 586, 598, 606, 670, 671, 966, 967, 984, 1054, 1081, 1156, 1228, 1239], "ζ = 1": [32, 33, 50, 80, 100, 118, 130, 140, 149, 166, 188, 216, 220, 261, 262, 288, 289, 366, 427, 434, 454, 498, 581, 587, 594, 602, 668, 694, 876, 962, 995, 1000, 1114, 1193, 1220, 1249]}, "(0, 0, ζ)": {"ζ = 0": [0, 0, 0, 37, 71, 85, 117, 120, 133, 167, 175, 194, 198, 213, 282, 305, 317, 436, 442, 452, 469, 477, 576, 581, 588, 603, 671, 688, 876, 954, 983, 988, 1078, 1091, 1275, 1278], "ζ = 1/4*": [19, 23, 37, 47, 72, 75, 113, 119, 139, 151, 178, 194, 200, 214, 285, 305, 317, 436, 444, 451, 470, 476, 576, 581, 588, 603, 671, 689, 876, 953, 983, 987, 1077, 1091, 1276, 1278], "ζ = 1/2": [21, 31, 53, 63, 68, 77, 100, 129, 129, 143, 184, 186, 203, 214, 288, 305, 316, 436, 446, 449, 470, 476, 576, 581, 588, 602, 671, 691, 877, 952, 983, 987, 1077, 1091, 1277, 1279]}}, "density_of_states": {"bin_width_cm-1": 100, "percent_of_modes": [13, 18, 13, 6, 11, 8, 9, 0, 1, 8, 5, 3, 6]}, "mean_frequency_cm-1": 482, "mean_frequency_by_element_cm-1": {"Ag": 68, "V": 294, "S": 677, "O": 508}, "debye_temperature_of_the_mean_frequency_K": 924, "widest_gap_cm-1": 178, "branch_groups": [{"branches": 22, "range_cm-1": [0, 498], "kinetic_energy_percent": {"O": 65, "Ag": 14, "V": 13}}, {"branches": 4, "range_cm-1": [569, 611], "kinetic_energy_percent": {"O": 72, "S": 26}}, {"branches": 2, "range_cm-1": [660, 697], "kinetic_energy_percent": {"O": 74, "S": 22}}, {"branches": 6, "range_cm-1": [875, 1197], "kinetic_energy_percent": {"O": 72, "S": 28}}, {"branches": 2, "range_cm-1": [1211, 1279], "kinetic_energy_percent": {"O": 57, "S": 43}}], "zero_point_energy_meV_per_atom": 89.6, "vibrational_free_energy_meV_per_atom": {"50 K": 89, "100 K": 87, "200 K": 76, "298 K": 59, "600 K": -25, "1000 K": -187}, "vibrational_entropy_J_per_K_mol_atoms": {"50 K": 2.6, "100 K": 6.6, "200 K": 13.7, "298 K": 19.6, "600 K": 33.0, "1000 K": 44.5}, "isochoric_heat_capacity_J_per_K_mol_atoms": {"50 K": 3.9, "100 K": 7.9, "200 K": 13.0, "298 K": 16.4, "600 K": 21.5, "1000 K": 23.5}, "isochoric_specific_heat_at_298_K_J_per_g_K": 0.561, "mean_on_site_force_constant_N_per_m": {"Ag": 42, "V": 322, "S": 1185, "O": 361}, "rms_displacement_along_one_axis_at_298_K_Å": null, "rms_displacement_along_one_axis_at_0_K_Å": null, "rms_displacement_by_axis_at_298_K_Å": null}, "ground_state": {"method": "r²SCAN+U", "program": "dft", "energy_above_hull_meV_per_atom": 0, "magnetic_order": "ferromagnetic", "kind_of_order_is_decided_in_this_method": false}, "notes_on_the_results": {"notes": ["No mode is imaginary at the wavevectors that were calculated. Between them the interpolation dips to 6i cm⁻¹ in a few modes, which is probably its own error.", "The zone's boundary is listed only where a wave doubles the cell. The softest mode there has 84% of its kinetic energy on Ag and 15% on O, and moves the atoms mostly along b. Ag moves furthest.", "The displacements are unsettled and may be far off, and the sums at 50 to 200 K are less sure than the rest, since they rest on the longest waves, which the interpolation makes too soft.", "The forces are those of its calculated ferromagnetic order at 0 K.", "The remaining notes are on the crystal's structure and ground state.", "The magnetic order is undecided, since the lowest states are too close to rank with confidence.", "The gap depends on the order: in r²SCAN+U and on the same k-points, another state, with opposed spins and no net moment, has a gap that is 0.38 eV wider."]}, "run_times": {"this_property": ["r²SCAN+U single point, 101 runs (spin-polarised): from 14 s (12 atoms, 192 k-points) to 2.5 min (24 atoms, 96 k-points) on 16 vCPUs, summing to 1.8 h.", "PBEsol+U single point, 5 runs (12 atoms, spin-polarised): from 11 s (36 k-points, light settings) to 47 s (256 k-points) on 4 vCPUs (Intel Xeon), summing to 1.7 min.", "PBEsol+U search for the lowest filling of the orbitals, 2 runs (12 atoms, 18 k-points, spin-polarised, light settings): 12 to 24 s each on 4 vCPUs (Intel Xeon).", "PBEsol+U relaxation (12 atoms, 64 k-points, spin-polarised, 8 steps): 7 s on 16 vCPUs (AMD EPYC).", "PBEsol+U single point with band energies, 2 runs (12 atoms, 256 k-points, spin-polarised): 12 s (bands at 23 k-points) and 16 s (bands at 125 k-points) on 16 vCPUs (Intel Xeon).", "PBEsol+U DFPT permittivity and Born charges with their ground state (12 atoms, 144 k-points, further k-points of its own for the field's response, spin-polarised): 1.7 min on 16 vCPUs (AMD EPYC).", "phonopy, phonon spectrum and thermal properties from given force constants (12 atoms): 10 s on 4 vCPUs (Intel Xeon).", "phonopy, phonon density of states from given force constants (12 atoms): 5 s on 4 vCPUs (Intel Xeon).", "phonopy, phonon dispersion from given force constants (12 atoms): 2 s on 4 vCPUs (Intel Xeon).", "Together these used 30 vCPU-hours."]}}